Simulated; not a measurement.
{"formula": "Pu2O(PO4)2", "space_group": "Cmce", "property": "effective masses", "method": {"name": "r²SCAN without spin–orbit coupling or phonons, as the bare bands' conductivity masses, averaged over each edge's carriers at 300 K", "program": "The DFT code and BoltzTraP2 26.3.1"}, "notes": ["A carrier's mass is the harmonic mean over directions.", "The distance to the next band is the least at one k-point, among the states within 0.1 eV of the edge.", "The masses are averaged over magnetic domains.", "A density-of-states mass is that of one band with both spins which would hold as many carriers.", "The moments are held in their order, which a real crystal may have lost at 300 K. Another order, even of nearly the same energy, can halve or double a heavy mass.", "Values are capped at 50 mₑ. A heavier mass is only rough, and the interpolation's noise can make it far too light.", "The calculated cell is nearly 2 copies of a smaller one. That folds the bands, so the next band can be the same one, brought from another wavevector.", "In reality an actinide's 5f bands are much changed by spin–orbit coupling and by correlation, which are left out, so the figures for any edge that is made of them are only a rough guide.", "The remaining notes are on the crystal's structure and ground state.", "A partly filled 5f shell has several states in r²SCAN, and a calculation can end in one that is up to 0.1 eV per atom above the lowest, with another gap and another ranking of the magnetic orders.", "r²SCAN puts the filled 5f levels of plutonium too high and the empty ones too low, so the real gap may be much wider than r²SCAN's, as it was by 1.5 to 2 eV in our tests of three dioxides.", "r²SCAN can choose the wrong magnetic order, or give one to a crystal that really has none."], "caution": "Some of these results are doubtful; see the notes after them.", "structure": {"cell": {"a": 7.053, "b": 9.052, "c": 12.532}, "sites": [["Pu", "8f", 0, 0.207, 0.0691], ["P", "8f", 0, 0.1071, 0.3585], ["O", "4a", 0, 0, 0], ["O", "8f", 0, 0.0593, 0.6239], ["O", "8f", 0, 0.1411, 0.2401], ["O", "16g", 0.1695, 0.1815, 0.4169]], "relaxed_in": "r²SCAN", "starting_structure": "a guess, made by putting other elements into another crystal's structure, and relaxing or resizing it with learned potentials"}, "values": {"electron_mass_mₑ": "over 50", "electron_masses_by_direction_mₑ": {"along b": "over 50", "along c": "over 50", "along a": "over 50"}, "electron_density_of_states_mass_mₑ": 19, "effective_density_of_conduction_states_at_300_K_per_cm3": 2.1e+21, "distance_to_the_next_conduction_band_of_its_spin_eV": 0.0, "distance_to_the_conduction_bottom_of_the_other_spin_eV": 1.17, "hole_mass_mₑ": 17, "hole_masses_by_direction_mₑ": {"along b": 11, "along a": 17, "along c": "over 50"}, "hole_density_of_states_mass_mₑ": 7.7, "effective_density_of_valence_states_at_300_K_per_cm3": 5.4e+20, "distance_to_the_next_valence_band_of_its_spin_eV": 0.0, "distance_to_the_valence_top_of_the_other_spin_eV": 1.3}, "ground_state": {"method": "r²SCAN", "program": "dft", "energy_above_hull_meV_per_atom": 0, "magnetic_order": "ferromagnetic", "kind_of_order_is_decided_in_this_method": false}, "notes_on_the_results": {"notes": ["Electrons: 160 mₑ along b, 170 along c and 390 along a, with a harmonic mean of 200. Their density-of-states mass, that of one band with both spins which would hold as many carriers as all their valleys do, is 18.9 mₑ. At the edge's own wavevector, the next band of its spin lies 0.02 eV higher. Among the states within 0.1 eV of the edge, that vertical distance falls to zero. The other spin's edge lies about 1.17 eV higher.", "Holes: 10.6 mₑ along b, 16.7 along a and 52 along c, with a harmonic mean of 17.3. Their density-of-states mass, that of one band with both spins which would hold as many carriers as all their valleys do, is 7.72 mₑ. At the edge's own wavevector, the next band of its spin lies 0.03 eV lower. Among the states within 0.1 eV of the edge, that vertical distance falls to zero. The other spin's edge lies about 1.30 eV lower.", "The gap of these bands, 1.17 eV, is well under HSE06's, 3.09, so their edges may be other states than the real ones, or have other shapes.", "A check of the slopes at some points suggests that the interpolation makes the electrons about 13% too heavy.", "The remaining notes are on the crystal's structure and ground state.", "The ground state's moments on plutonium are the spins alone, without the orbital moments that spin–orbit coupling brings. The real moments on plutonium, and their order, may be quite different, or they may vanish.", "The magnetic order is undecided, since an order that lay near or below parallel spins in rougher runs has no final run on this structure.", "A distortion to a lower symmetry strains the crystal by up to 0.3% and shifts atoms by up to 0.09 Å, which is averaged out in the structure that is given."], "on_the_method": {"known_error": "We have no test on magnets or on bands as narrow as its electrons' and holes', whose masses depend strongly on the functional, and whose real carriers often hop as small polarons."}}, "run_times": {"this_property": ["r²SCAN single point with band energies, 7 runs (52 atoms, 72 k-points, spin-polarised): from 18 min (bands at 43 k-points) to 39 min (bands at 160 k-points) on 16 vCPUs (Intel Xeon), summing to 3.5 h.", "BoltzTraP2, band interpolation and Boltzmann transport (52 atoms, 33 bands, 172 irreducible k-points): 5 s on 4 vCPUs (Intel Xeon).", "Together these used 56 vCPU-hours."]}}